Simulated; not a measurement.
{"formula": "AlN", "crystal": "AlN", "space_group": "P6_3mc", "property": "how much a point defect lowers the lattice thermal conductivity", "of": {"defect": "a vacancy on N's site", "site": "2b (0.3333, 0.6667, 0.3833)", "charge": 1, "unpaired_electrons": 0, "masses_amu": {"N": 14.0}, "1e20_per_cm3_as_percent_of_the_atoms": 0.1}, "series": ["Defects on N's site in AlN, at a charge of +1, as scatterers of heat", "A vacancy on N's site in AlN, at each charge, as a scatterer of heat", "A vacancy on N's site in different crystals, at a charge of +1, as a scatterer of heat"], "method": {"programs": "VASP 6.6.1 for the forces, phono3py 4.13 for three-phonon scattering and the Boltzmann equation, FourPhonon 1.3 for four-phonon scattering, and our own scripts for the sum over the three lowest branches, isotope scattering (by Tamura's formula), relaxations, force constants and T-matrix", "steps": ["The defect was relaxed in r²SCAN from only 3 starting structures, which ended within 0.01 eV of each other, and the lowest was kept, so a lower structure may have been missed. Its charge and spin were chosen to give a closed shell, and we haven't checked that this charge is the stable one at any Fermi level.", "It was relaxed in r²SCAN in supercells of 72 and 192 sites, and from r²SCAN's structure in HSE06 and in PBEsol in 72, each at that method's own lattice constants, in a uniform background charge. Since one k-point can distort a defect in the small supercell, r²SCAN relaxed it there with 3 symmetric ones, and the force that one alone then leaves was taken out of the other two methods' relaxations. Its distances and stretching constants are given for the large supercell in r²SCAN, and for the small one in the other two.", "In each of those, force constants were calculated for the first neighbours of the vacant site, and for any far-moved or spin-bearing atoms and their neighbours, by moves of ±0.02 Å, with symmetry used for equivalent atoms. In r²SCAN's small supercell that was done for the nearest 17 atoms, out to about the second neighbours, and every method takes the outer ones' part from there. HSE06 and PBEsol take the change from the small supercell to the large one from r²SCAN. Further out, to about 9 Å, the change in the force constants comes from the defect's strain and the pure crystal's third-order constants.", "Each phonon's rate of scattering is the T-matrix's, which holds to all orders for one defect in an endless crystal (after Mingo and others, 2010). It's averaged over the defect's orientations, multiplied by the concentration, and added to the phonon's other rates. A rate that is given for a frequency is a weighted mean over the phonons within about 12% of it, each scaled to it as the fourth power (or within about 20% and as the square, for the pure crystal's). So near a sharp resonance it can be far from the rate at that very frequency. Mass and bonds interfere, so their separate parts don't add up to the whole. A resonance here is a frequency at which one scattering channel's phase shift rises through an odd multiple of π/2, where that channel scatters as strongly as it can. It may be sharp or very broad, and is counted only if the shift goes on by at least 0.1π before it falls back. The shifts are found with the crystal's spectrum smoothed over about 0.2% of its highest frequency, so a resonance that needs a sharper feature of that spectrum, such as a flat band's edge, isn't counted. In 200 tests on coarser grids of frequencies and wavevectors, 96% gave the same result within 3%. In the others the lowest resonance moved by up to 60%, or was found on only one grid.", "The pure crystal was relaxed in each method, at 0 K and with no thermal expansion. HSE06's was relaxed in r²SCAN with the hybrid's change in the forces and stress added, as found in a supercell of 72 atoms.", "Its harmonic force constants come from moving each atom by ±0.02 Å, in r²SCAN in a supercell of 192 atoms. HSE06's and PBEsol's are those, plus the method's own difference from r²SCAN in 72 atoms. Each supercell has one k-point, away from Γ, and a cutoff of 420 eV. The dipoles' long-range part has VASP's Born charges in PBEsol, and the electronic permittivity in r²SCAN from our DFT code. It's multiplied by 1.01 in HSE06 and 0.92 in PBEsol, as fitted to their distant force constants.", "Its third- and fourth-order constants were fitted to the forces in small, randomly shaken supercells, in r²SCAN and in PBEsol. HSE06 has no fit of its own. It takes r²SCAN's, with the third order multiplied by 0.99, the ratio of the two methods' cubic forces in one shaken supercell.", "The conductivity is the lattice's alone, with three-phonon, four-phonon and natural isotope scattering, and is a mean over directions unless one is named. Relaxation times were summed over a mesh of 10,625 wavevectors, except in the three lowest branches, which our own script summed over 6,000 distinct ones that crowd towards Γ. There the three- and four-phonon rates are interpolated, with the three-phonon ones near Γ calculated on meshes two and four times as fine. For longer waves than were calculated, both are taken to fall as the square of the frequency. What the full solution of the Boltzmann equation adds to the relaxation times' result was taken from a mesh of 2,025 wavevectors, and the tunnelling between branches was added."], "known_error": "This method missed our pass mark against measurements at 300 K. For 11 impurities that give few free carriers, r²SCAN's added thermal resistivity is typically off by a factor of 1.6, either way, where the mark was 1.5. The worst three are off by 2.5 to 3, and the conductivity itself typically by 22%. Of 21 pairs of their samples that differ clearly, 15 are in the right order. A twelfth impurity gave no result. It's much worse for dopants that give free carriers. For five in Si, 3C-SiC and GaN, the measured added resistivity is typically four times r²SCAN's, and can be far more, probably because the carriers' own scattering is left out. So these values aren't those of a crystal with that many free carriers. The change in the force constants is cut off beyond the nearest atoms, in every method alike. Against r²SCAN's own forces for a frozen sound wave, on ten dopants, that put the bonds' part of the scattering off by about 10% in the middle of the acoustic band, and by a typical factor of 1.5 (2.7 at worst) at the lowest frequencies tested, either way. Against published calculations of 12 defects, r²SCAN's added resistivity is within 40% for nine. For three shallow dopants it's about two to four times smaller than theirs, which we haven't explained."}, "results": {"r²SCAN": {"mean_conductivity_at_300_K_without_free_carriers_W_per_m_K": {"pure": 339, "1e17 per cm³": 339, "1e18 per cm³": 334, "1e19 per cm³": 297, "1e20 per cm³": 178, "1e21 per cm³": 67.7}, "defects_per_cm3_that_lower_it_by": {"a tenth": 7.5e+18, "half": 1.2e+20}, "with_1e20_defects_per_cm3": {"fall_at_300_K_percent": 47, "added_thermal_resistivity_at_300_K_m_K_per_kW": 2.7, "other_conductivities_W_per_m_K": {"across c, at 300 K": {"pure": 347, "with_defects": 183}, "along c, at 300 K": {"pure": 324, "with_defects": 170}, "at 200 K": {"pure": 724, "with_defects": 277}, "at 400 K": {"pure": 219, "with_defects": 134}, "at 600 K": {"pure": 129, "with_defects": 91.8}, "with boundaries that limit free paths to 20 nm, at 300 K": {"pure": 36.8, "with_defects": 28.9}, "with boundaries that limit free paths to 100 nm, at 300 K": {"pure": 103, "with_defects": 60.2}, "with boundaries that limit free paths to 1000 nm, at 300 K": {"pure": 227, "with_defects": 108}}, "below_which_half_of_the_heat_is_carried_by_relaxation_times_at_300_K": {"frequency_THz": {"pure": 5.4}, "free_path_nm": {"pure": 280}}, "mean_scattering_rates_of_phonons_at_300_K_per_ns": {"2 THz": {"by_the_defects": 0.36, "in_the_pure_crystal": 3.2}, "3 THz": {"by_the_defects": 2.1, "in_the_pure_crystal": 7.0}, "4 THz": {"by_the_defects": 10, "in_the_pure_crystal": 13}, "6 THz": {"by_the_defects": 120, "in_the_pure_crystal": 32}, "8 THz": {"by_the_defects": 94, "in_the_pure_crystal": 63}, "12 THz": {"by_the_defects": 99, "in_the_pure_crystal": 150}}}, "lowest_resonance": {"frequency_THz": 5.3}, "the_neighbours_of_the_empty_site": [{"to": "3 Al", "distance_Å": 1.94}, {"to": "1 Al", "distance_Å": 2.0}], "N's_neighbours_in_the_pure_crystal": [{"to": "3 Al", "distance_Å": 1.89, "stretching_constant_eV_per_Å2": 9.0}, {"to": "1 Al", "distance_Å": 1.9, "stretching_constant_eV_per_Å2": 8.2}]}, "HSE06": {"mean_conductivity_at_300_K_without_free_carriers_W_per_m_K": {"pure": 334, "1e17 per cm³": 334, "1e18 per cm³": 329, "1e19 per cm³": 293, "1e20 per cm³": 177, "1e21 per cm³": 68.1}, "defects_per_cm3_that_lower_it_by": {"a tenth": 7.7e+18, "half": 1.2e+20}, "with_1e20_defects_per_cm3": {"fall_at_300_K_percent": 47, "added_thermal_resistivity_at_300_K_m_K_per_kW": 2.6, "other_conductivities_W_per_m_K": {"across c, at 300 K": {"pure": 342, "with_defects": 181}, "along c, at 300 K": {"pure": 320, "with_defects": 170}, "at 200 K": {"pure": 712, "with_defects": 276}, "at 400 K": {"pure": 216, "with_defects": 134}, "at 600 K": {"pure": 127, "with_defects": 91.3}, "with boundaries that limit free paths to 20 nm, at 300 K": {"pure": 36.8, "with_defects": 28.9}, "with boundaries that limit free paths to 100 nm, at 300 K": {"pure": 102, "with_defects": 60.1}, "with boundaries that limit free paths to 1000 nm, at 300 K": {"pure": 224, "with_defects": 108}}, "below_which_half_of_the_heat_is_carried_by_relaxation_times_at_300_K": {"frequency_THz": {"pure": 5.3}, "free_path_nm": {"pure": 280}}, "mean_scattering_rates_of_phonons_at_300_K_per_ns": {"2 THz": {"by_the_defects": 0.36, "in_the_pure_crystal": 3.3}, "3 THz": {"by_the_defects": 2.1, "in_the_pure_crystal": 7.1}, "4 THz": {"by_the_defects": 11, "in_the_pure_crystal": 14}, "6 THz": {"by_the_defects": 120, "in_the_pure_crystal": 32}, "8 THz": {"by_the_defects": 94, "in_the_pure_crystal": 65}, "12 THz": {"by_the_defects": 98, "in_the_pure_crystal": 150}}}, "lowest_resonance": {"frequency_THz": 5.2}, "the_neighbours_of_the_empty_site": [{"to": "3 Al", "distance_Å": 1.94}, {"to": "1 Al", "distance_Å": 1.99}], "N's_neighbours_in_the_pure_crystal": [{"to": "3 Al", "distance_Å": 1.89, "stretching_constant_eV_per_Å2": 8.8}, {"to": "1 Al", "distance_Å": 1.9, "stretching_constant_eV_per_Å2": 7.9}]}, "PBEsol": {"mean_conductivity_at_300_K_without_free_carriers_W_per_m_K": {"pure": 308, "1e17 per cm³": 308, "1e18 per cm³": 304, "1e19 per cm³": 271, "1e20 per cm³": 162, "1e21 per cm³": 60.8}, "defects_per_cm3_that_lower_it_by": {"a tenth": 7.8e+18, "half": 1.2e+20}, "with_1e20_defects_per_cm3": {"fall_at_300_K_percent": 47, "added_thermal_resistivity_at_300_K_m_K_per_kW": 2.9, "other_conductivities_W_per_m_K": {"across c, at 300 K": {"pure": 314, "with_defects": 165}, "along c, at 300 K": {"pure": 297, "with_defects": 156}, "at 200 K": {"pure": 644, "with_defects": 245}, "at 400 K": {"pure": 201, "with_defects": 123}, "at 600 K": {"pure": 118, "with_defects": 84.8}, "with boundaries that limit free paths to 20 nm, at 300 K": {"pure": 35.5, "with_defects": 28.0}, "with boundaries that limit free paths to 100 nm, at 300 K": {"pure": 97.6, "with_defects": 57.6}, "with boundaries that limit free paths to 1000 nm, at 300 K": {"pure": 211, "with_defects": 102}}, "below_which_half_of_the_heat_is_carried_by_relaxation_times_at_300_K": {"frequency_THz": {"pure": 5.2}, "free_path_nm": {"pure": 260}}, "mean_scattering_rates_of_phonons_at_300_K_per_ns": {"2 THz": {"by_the_defects": 0.43, "in_the_pure_crystal": 3.7}, "3 THz": {"by_the_defects": 2.5, "in_the_pure_crystal": 7.8}, "4 THz": {"by_the_defects": 13, "in_the_pure_crystal": 15}, "6 THz": {"by_the_defects": 120, "in_the_pure_crystal": 36}, "8 THz": {"by_the_defects": 99, "in_the_pure_crystal": 70}, "12 THz": {"by_the_defects": 95, "in_the_pure_crystal": 180}}}, "lowest_resonance": {"frequency_THz": 5.1}, "the_neighbours_of_the_empty_site": [{"to": "3 Al", "distance_Å": 1.93}, {"to": "1 Al", "distance_Å": 1.98}], "N's_neighbours_in_the_pure_crystal": [{"to": "3 Al", "distance_Å": 1.89, "stretching_constant_eV_per_Å2": 8.8}, {"to": "1 Al", "distance_Å": 1.9, "stretching_constant_eV_per_Å2": 7.9}]}}, "agreement": "At 300 K, 1e20 of these defects per cm³ lower the mean conductivity by 47% in r²SCAN, 47% in HSE06 and 47% in PBEsol. So the methods agree closely on the added resistivity, whose largest value is 1.11 times the smallest. The lowest resonance is at 5.3 THz in r²SCAN, 5.2 THz in HSE06 and 5.1 THz in PBEsol.", "structure": {"host": {"cell_in_Å": {"r²SCAN": {"a": 3.105, "c": 4.976}, "HSE06": {"a": 3.104, "c": 4.975}, "PBEsol": {"a": 3.113, "c": 4.982}}, "sites_in_r²SCAN": [["Al", "2b", 0.3333, 0.6667, 0.0017], ["N", "2b", 0.3333, 0.6667, 0.3833]], "starting_structure": "a measured one from the Crystallography Open Database"}, "nearby_atoms_in_r²SCAN_in_Å_from_the_empty_site_with_x_along_a_and_y_in_the_plane_of_a_and_b": [["Al", 1.59, -0.92, 0.6], ["Al", 0.0, 1.84, 0.6], ["Al", -1.59, -0.92, 0.6], ["Al", 0.0, 0.0, -2.0], ["N", 1.54, -0.89, 2.47], ["N", 0.0, 1.78, 2.47], ["N", -1.54, -0.89, 2.47], ["N", 1.55, -0.9, -2.48], ["N", 0.0, 1.79, -2.47], ["N", -1.55, -0.9, -2.48], ["Al", 0.0, 0.0, 3.09], ["N", -1.55, 2.68, -0.01], ["N", 1.54, -2.68, -0.01], ["N", 3.1, 0.0, -0.01], ["N", 1.55, 2.68, -0.01], ["N", -3.1, 0.01, -0.01], ["N", -1.54, -2.68, -0.01]]}, "notes": {"on all the methods": ["These values are for this defect alone, spread at random, with no clusters or precipitates. The higher concentrations may be far more than the crystal can dissolve.", "A charged defect comes with free carriers or with other defects that balance its charge, and their own scattering is left out, as is any heat that carriers conduct. For a shallow dopant, the free carriers can scatter more than the dopant does.", "The charge's pull on the ions is included only within the supercell. In 16 tests in r²SCAN, carrying it on to 11 Å by Coulomb's law typically raised the added resistivity by about 10% (from −4 to +21%), so it's probably a little low here, unless other charges screen that pull. The rates at the lowest frequencies typically rose by half, and at most nearly threefold, while some others fell. In 56 more tests it moved the lowest resonance by over 10% in about a tenth, and at most by a factor of two.", "Spin–orbit coupling is left out.", "In r²SCAN, the added resistivity at 1e20 per cm³ changes by 1.8% without the finest mesh of wavevectors, by relaxation times, and by 1.4% if the second neighbours' own force constants come from the strain alone.", "The pure crystal's own force constants and scattering rates were calculated once beforehand, in 203 core-hours, which the runs below leave out.", "VASP prints its BRMIX warning once in a charged cell's first, rough run, since that starts from neutral atoms' density. That one is harmless."]}, "run_times": ["r²SCAN relaxation in VASP, 4 runs (71 to 191 atoms): 300 to 812 s each on 32 vCPUs (AMD EPYC, Intel Xeon).", "r²SCAN relaxation in VASP (71 atoms): 293 s on 16 vCPUs (AMD EPYC).", "r²SCAN force constants in VASP (71 atoms): 960 s on 16 vCPUs (Intel Xeon).", "the change in the force constants, and the supercell's stability, 4 runs: 1 to 3 s each on 4 vCPUs (AMD EPYC, Intel Xeon).", "r²SCAN force constants in VASP (191 atoms): 2,872 s on 32 vCPUs (AMD EPYC).", "the T-matrix, and the Boltzmann equation in phono3py, 3 runs: 195 to 252 s each on 16 vCPUs (AMD EPYC, Intel Xeon).", "the scattering's phase shifts, for any resonances, 3 runs: 64 to 91 s each on 16 vCPUs (AMD EPYC).", "HSE06 relaxation in VASP (71 atoms): 263 s on 16 vCPUs (AMD EPYC).", "HSE06 force constants in VASP (71 atoms): 1,151 s on 16 vCPUs (Intel Xeon).", "PBEsol relaxation in VASP (71 atoms): 71 s on 16 vCPUs (AMD EPYC).", "PBEsol force constants in VASP (71 atoms): 211 s on 16 vCPUs (Intel Xeon)."]}